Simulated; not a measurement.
{"series": "Knocking Y off bare bixbyite Y₂O₃(111), from atom 103", "what_changes": "the kick's angle from the normal, at one azimuth", "about": "These values are gathered from the members' own records, and the series may have further members that aren't given here. A pair of members is compared in the methods that have both. The methods disagree on it if two put it in opposite orders, each by more than any stated margin, and it's otherwise too close to tell if one is within that margin. Signs are counted likewise. A percentage is null where the mean size is within the margin. Agreement between methods doesn't show that they're right.", "quantities": [{"quantity": "the frozen removal energy, in eV", "methods_and_checks": ["In VASP, on few k-points. The energy to take the kicked atoms far away with every atom frozen, theirs and the slab's, as single points on the r²SCAN structure. The slab and the free atoms are each neutral, and each the lowest that a few starting spins led to. The other methods start from r²SCAN's electronic states, and only rVV10 has long-range dispersion. Nothing relaxes, so it's more than a desorption energy. It can't be measured."], "members": [{"member": "0°", "r²SCAN": 18.94, "r²SCAN+rVV10": 19.21, "PBEsol": 19.15, "RPBE": 17.2, "HSE06": 18.86}, {"member": "25°", "r²SCAN": 18.94, "r²SCAN+rVV10": 19.21, "PBEsol": 19.15, "RPBE": 17.2, "HSE06": 18.86}, {"member": "50°", "r²SCAN": 18.94, "r²SCAN+rVV10": 19.21, "PBEsol": 19.15, "RPBE": 17.2, "HSE06": 18.86}], "agreement": {"margin": 0.1, "all methods": {"on_each_member's_sign": {"agree": 3, "disagree": 0}, "on_each_pair's_order": {"agree": 0, "disagree": 0, "too_close_to_tell": 3}}, "r²SCAN+rVV10 against r²SCAN": {"on_each_member's_sign": {"agree": 3, "disagree": 0}, "on_each_pair's_order": {"agree": 0, "disagree": 0, "too_close_to_tell": 3}, "mean_difference": 0.27, "mean_absolute_difference_as_percent_of_the_mean_size": 1.4, "mean_absolute_difference_in_changes_between_members_as_percent_of_their_mean_size": null}, "PBEsol against r²SCAN": {"on_each_member's_sign": {"agree": 3, "disagree": 0}, "on_each_pair's_order": {"agree": 0, "disagree": 0, "too_close_to_tell": 3}, "mean_difference": 0.21, "mean_absolute_difference_as_percent_of_the_mean_size": 1.1, "mean_absolute_difference_in_changes_between_members_as_percent_of_their_mean_size": null}, "RPBE against r²SCAN": {"on_each_member's_sign": {"agree": 3, "disagree": 0}, "on_each_pair's_order": {"agree": 0, "disagree": 0, "too_close_to_tell": 3}, "mean_difference": -1.74, "mean_absolute_difference_as_percent_of_the_mean_size": 9.2, "mean_absolute_difference_in_changes_between_members_as_percent_of_their_mean_size": null}, "HSE06 against r²SCAN": {"on_each_member's_sign": {"agree": 3, "disagree": 0}, "on_each_pair's_order": {"agree": 0, "disagree": 0, "too_close_to_tell": 3}, "mean_difference": -0.08, "mean_absolute_difference_as_percent_of_the_mean_size": 0.4, "mean_absolute_difference_in_changes_between_members_as_percent_of_their_mean_size": null}}}]}